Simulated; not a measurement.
{"formula": "BiN2F3", "space_group": "P2_1/m", "property": "surface energy and band edges", "of": {"face": "(0 0 1)", "termination": "N, with N at 0.41 Å beneath it as cut"}, "method": {"name": "r²SCAN+rVV10 on a slab, with HSE06 for the band edges that are marked so", "program": "dft", "known_error": "In our tests on ten faces, ionisation energies were on average 0.4 eV off in HSE06 and 0.8 in r²SCAN, and up to 1.1 and 1.7 too low (MgO), and seven faces' affinities 0.3 and 0.4 eV off on average, and up to 0.9 and 1.2; the surface energy is untested."}, "notes": ["Layers, chains or molecules can stay where the learned potential left them, with forces under the limit, so the outer atoms' moves are unsure.", "The cut isn't flat, but goes round some atoms.", "The cut breaks no bond between nearest neighbours.", "The slab is bare and stoichiometric. A learned potential (PET-OMat) chose its cut and starting positions, from which r²SCAN+rVV10 relaxed it, with its middle held. A reconstruction may have been missed.", "The remaining notes are on the crystal's structure and ground state.", "Without spin–orbit coupling, the gap in r²SCAN+rVV10 of a compound of Pb, Bi or Po can be far wider than the real one, as it is in PbTe and Bi₂Te₃.", "With spin–orbit coupling a gap in r²SCAN+rVV10 is usually too narrow, so it needn't be nearer the real one than the gap without."], "caution": "The crystal's structure or ground state is in some doubt; see the notes after the results.", "structure": {"cell": {"a": 4.421, "b": 7.145, "c": 6.659, "beta": 86.03}, "sites": [["Bi", "2e", -0.0869, 0.25, 0.0629], ["N", "2e", 0.257, 0.25, 0.4631], ["N", "2e", 0.4801, 0.25, 0.5246], ["F", "2e", 0.399, 0.25, -0.0042], ["F", "4f", -0.0654, 0.0556, 0.8206]], "relaxed_in": "r²SCAN+rVV10", "starting_structure": "a calculated one from the Alexandria database", "slab": {"atoms": 36, "thickness_A": 19.9, "surface_cell": {"a": 4.42, "b": 7.14, "gamma": 90.0}}}, "values": {"surface_energy_J_per_m2": 0.098, "cleavage_energy_meV_per_A2": 12.3, "ionisation_energy_eV": 7.88, "electron_affinity_eV": 2.55, "ionisation_energy_hse06_eV": 8.49, "electron_affinity_hse06_eV": 2.18, "gap_at_face_eV": 5.33, "tensile_surface_stress_averaged_over_directions_N_per_m": 0.0, "outer_atoms_move_out_from_slab_middle_A": {"N": 0.34}}, "ground_state": {"method": "r²SCAN+rVV10", "program": "dft", "energy_above_hull_meV_per_atom": 102, "magnetic_order": "none"}, "notes_on_the_results": {"notes": ["The values leave out spin–orbit coupling, which takes the crystal's gap from 5.33 to 4.72 eV, and can move both band edges.", "Another cut of this face gives 0.13 J/m².", "The remaining notes are on the crystal's structure and ground state.", "The crystal's relaxation moved far from the starting structure."]}, "run_times": {"this_property": ["The learned potential PET-OMat, first guess at the structure, which DFT may not use (12 atoms): 11 s on 4 vCPUs (Intel Xeon).", "The learned potential PET-OMat, screening and relaxations of candidate slabs, 3 runs (at most 128 atoms): from 2.4 min (1 face) to 7.2 min (15 faces) on 16 vCPUs (Intel Xeon), summing to 13 min.", "r²SCAN+rVV10 relaxation in a fixed cell, 10 runs (cell with vacuum): from 9 s (36 atoms, 12 k-points, 2 steps) to 3.1 min (84 atoms, 3 k-points, 21 steps) on 16 vCPUs, summing to 12 min.", "r²SCAN+rVV10 single point, 12 runs (cell with vacuum): from 5 s (24 atoms, 15 k-points) to 56 s (84 atoms, 6 k-points) on 16 vCPUs, summing to 4.8 min.", "r²SCAN+rVV10 single point, 5 runs: from 9 s (12 atoms, 60 k-points) to 18 s (24 atoms, 6 k-points, cell with vacuum) on 4 vCPUs (Intel Xeon), summing to 66 s.", "r²SCAN+rVV10 single point with band energies, 4 runs (cell with vacuum): from 16 s (36 atoms, 15 k-points, bands at 26 k-points) to 5.1 min (132 atoms, 6 k-points, bands at 10 k-points) on 16 vCPUs, summing to 6.5 min.", "r²SCAN+rVV10 single point with band energies, 2 runs (12 atoms, bands at 1 k-point): 7 s (24 k-points) and 8 s (45 k-points) on 4 vCPUs (Intel Xeon).", "HSE06 single point with band energies (12 atoms, 24 k-points, bands at 3 k-points): 7 s on 16 vCPUs (AMD EPYC).", "HSE06 single point, 4 runs (cell with vacuum): from 24 s (24 atoms, 6 k-points) to 1.9 min (84 atoms, 2 k-points) on 16 vCPUs, summing to 3.5 min.", "Together these used 11 vCPU-hours.", "These runs were for 6 cuts of its faces together."]}}